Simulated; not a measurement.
{"fragment": "Mo", "formula": "Mo", "covered_by": "Si*, 9 in the cell, or 7.3 a nm²", "face": "tetragonal MoSi₂(112)", "about": "Part of a network of reactions for the thermal atomic layer deposition of MoSi2 on itself. The slab was cut from the crystal at rev-vdW-DF2's lattice (a = 3.215, c = 7.867 Å), and is 8.3 Å thick, with its lowest 57% of atoms held and Si outermost. In rev-vdW-DF2 it had the lowest surface energy of 19 endings of 9 low-index faces that aren't polar, each in its smallest cell, at chemical potentials midway between those of the film's equilibria with its two neighbouring solids. In rev-vdW-DF2's tests of this slab with Cl, CO and an adatom, a finer k-mesh than the energies' moved an energy of adsorption by up to 0.02 eV (1.8%), a wider cell (where the site was the same) by 0.03 eV (2.3%), and more held layers by 0.09 eV (7.4%), where the percentages are of those energies' mean size. Its outer atoms shift off their symmetric places, in patterns that lie within 0.02 eV a cell of one another. The film is taken to be this form of the crystal, though it may grow in another, or be amorphous.", "method": "Plane-wave PAW DFT in our DFT code. rev-vdW-DF2 made the structures and vibrations, from starts that learned potentials proposed, and r²SCAN+rVV10, optB88-vdW and RPBE are single points on those structures. optB88-vdW is close kin to rev-vdW-DF2, so their agreement shows little. RPBE has no dispersion, so it binds large fragments too weakly, to the slab and to each other. A star marks what is adsorbed. Energies are electronic, with no zero-point energy unless they say so. PET-MAD ran with D3 dispersion. The slab is Mo24Si60, with its lowest 48 atoms held, in a cell of 1.24 nm² by 22.5 Å, with a dipole correction. Its k-mesh is 2×2 shifted for structures and 3×3 for energies, which are extrapolated from a Gaussian smearing of 0.2 eV. Each energy had a search for lower electronic states. rev-vdW-DF2's also tested for a magnet, and the other methods have spin only where it found one. In a bond or a structure the slab's atoms are marked (s) and the layer's (l), and z is from the slab's highest atom under the layer alone. Atoms count as bonded within 1.22 times the sum of their covalent radii plus 0.1 Å, and hollows of different stacking aren't told apart. Wavenumbers are with the slab held still, so by the reduced mass the stretch of a bond to one of its atoms is too low, by up to about half where that atom is much the lighter. The layer is held still too, so the stretch of a heavy atom's bond to one of its light atoms can be several times too low. The layer serves as the surface. Its atoms stay near their places in the lowest arrangement found in which all touch the slab, and none of the slab's moves by over about 1.8 Å. Each energy is taken against that layer alone. Whatever the equation names is added to the whole layer. Whether such a layer would form, or last at a process's temperature, isn't tested here.", "the_layer_alone_in_rev-vdW-DF2": {"copies_by_their_bonds": {"Si to 1 Mo and 3 Si": 4, "Si to 1 Mo and 1 Si": 2, "Si to 1 Mo and 2 Si": 2, "Si to 2 Mo and 5 Si": 1}, "contacts_of_bonding_length_between_copies": {"Si–Si": 6}, "it_rebuilds_the_face": "It moves atoms of the slab by up to about 1.8 Å."}, "known_errors": ["Against 9 binding energies of H, O and small molecules on Ru, Rh and Ir, derived from measurements, the mean absolute error was 0.33 eV (29% of the mean size) in rev-vdW-DF2, 0.49 (43%) in r²SCAN+rVV10, 0.33 (29%) in optB88-vdW and 0.29 (25%) in RPBE. In rev-vdW-DF2, all of them were too strong. RPBE's error is mostly that of NH₃ and two alkanes, which it binds too weakly or not at all. In rev-vdW-DF2, 7 differences between them of over 0.2 eV (0.61 on average) were 25% off, and 100% had the right sign. So rev-vdW-DF2 missed our pass mark (0.2 eV and 25%, with differences under 50% off and 85% right in sign). Trends between faces are barely tested. No measured case had a halogen, a precursor or a large ligand, or was on Mo or a compound.", "That check is of clean faces. Among spectators only two values were checked, water's binding among O on Ru and CO's barrier to burning among O on Rh (with 0.44 of a layer, against the measured 0.5), and the mean absolute error was 0.18 eV (20% of the mean size) in rev-vdW-DF2, 0.33 (37%) in r²SCAN+rVV10, 0.18 (21%) in optB88-vdW and 0.27 (30%) in RPBE. These are too few for a pass.", "A lower arrangement may exist. A fragment that is no step's reactant has seldom had such a start.", "Of 161 random states and tops on covered faces, a search twice as long from another seed found one lower by over 0.1 eV for 29 (18%), by 1.12 eV at most, and only a higher one for 25. It found one for 1 of the 2 that had none.", "In 14 random cases with no spin in the narrower cells, VASP's r²SCAN+rVV10 gave the saddles' heights over their two ends within 0.008 eV of this program's on average (1.0% of their mean size), and 0.04 eV at worst."], "search": "The learned potential PET-MAD relaxed 32 starts. Another learned potential relaxed the lowest again, with more starts. DFT relaxed 2 of the proposed structures.", "reaction": "Mo(solid) → Mo*", "its_energy_eV": {"covered": {"rev-vdW-DF2": -0.03, "r²SCAN+rVV10": -0.24, "optB88-vdW": 0.14, "RPBE": -0.1, "range": "0.38 eV, 298% of their mean size (0.38 eV without RPBE)", "signs": "differ"}, "clean": {"rev-vdW-DF2": 0.7, "r²SCAN+rVV10": 0.64, "optB88-vdW": 0.71, "RPBE": 0.48}}, "rise_from_the_clean_face_eV": {"rev-vdW-DF2": -0.73, "r²SCAN+rVV10": -0.88, "optB88-vdW": -0.57, "RPBE": -0.57, "range": "0.31 eV, 45% of their mean size (0.31 eV without RPBE)", "signs": "agree"}, "in_rev-vdW-DF2": {"bonded": "Mo to 2 Mo and 7 Si", "bonded_on_the_clean_face": "Mo to 2 Mo and 5 Si", "bonds_to_the_slab_Å": {"Mo1–Si(s)": [2.48, 2.5, 2.5, 2.53, 2.54], "Mo1–Si(l)": [2.55, 2.57], "Mo1–Mo(s)": [3.18, 3.21]}, "bader_charge_e": 0.13, "work_function_eV": {"the_layer_alone": 4.69, "with_it": 4.74}, "wavenumbers_cm-1": "198 211 219", "structure_Å": "Mo1 0.00 0.00 0.09; Si(s) 0.06 0.02 -2.39; Mo(s) -0.80 2.48 -1.73; Mo(s) 2.53 -0.78 -1.72; Si(s) -1.56 -1.63 -1.06; Si(s) 1.58 1.59 -1.00; Si(s) -2.33 0.70 -0.50; Si(s) 0.76 -2.37 -0.40; Si(l) 2.19 -0.98 1.01; Si(l) -1.05 2.13 1.04"}, "run_times": ["a search for a fragment's layers with the learned potential PET-MAD (113 atoms): 2,237 s on 16 vCPUs (AMD EPYC).", "anneals by molecular dynamics, and relaxations with a learned potential, and not DFT (93 atoms): 83 s on one shared H100.", "relaxations with a learned potential, and not DFT, 2 runs (93 to 94 atoms): 1 to 10 s each on one shared H100.", "rev-vdW-DF2 relaxation of a slab in our DFT code, 7 runs (93 to 94 atoms): 57 to 219 s each on 16 vCPUs (AMD EPYC, Intel Xeon).", "rev-vdW-DF2 single point on a slab in our DFT code, with a search for lower electronic states, 4 runs (93 to 94 atoms): 27 to 629 s each on 16 vCPUs (AMD EPYC, Intel Xeon).", "a search for a fragment's poses with the learned potential PET-MAD (94 atoms): 147 s on 16 vCPUs (AMD EPYC).", "r²SCAN+rVV10 single point on a slab in our DFT code, with a search for lower electronic states, 2 runs (93 to 94 atoms): 121 to 231 s each on 16 vCPUs (AMD EPYC, Intel Xeon).", "optB88-vdW single point on a slab in our DFT code, with a search for lower electronic states, 2 runs (93 to 94 atoms): 42 s each on 16 vCPUs (AMD EPYC).", "RPBE single point on a slab in our DFT code, with a search for lower electronic states, 2 runs (93 to 94 atoms): 24 to 72 s each on 16 vCPUs (AMD EPYC, Intel Xeon).", "rev-vdW-DF2 force constants of an adsorbate by finite differences in our DFT code (94 atoms): 60 s on 16 vCPUs (AMD EPYC)."]}